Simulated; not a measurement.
{"formula": "Ca2Cu2Sn", "space_group": "C2/c", "property": "electric field gradients and quadrupole couplings", "method": {"name": "r²SCAN", "program": "dft", "known_error": "In our tests on 74 crystals, 83 quadrupole couplings of various elements lay typically 10% from the measured ones, and within 25% four times in five, though small ones can be far off."}, "notes": ["The gradients are for atoms at rest. Vzz is the tensor's principal value of largest size. A coupling is the size of eQVzz/h, for the isotope's tabulated quadrupole moment Q (Stone, IAEA, INDC(NDS)-0833, 2021).", "Spin–orbit coupling is left out, which can move the gradients at and beside Sn. In our tests it moved some heavy elements' by next to nothing, and Bi's in Bi₂Se₃ by over half."], "caution": "Some of these results are doubtful; see the notes after them.", "structure": {"cell": {"a": 9.815, "b": 5.626, "c": 8.166, "beta": 104.07}, "sites": [["Ca", "8f", 0.1502, 0.1439, 0.1501], ["Cu", "8f", 0.1412, 0.3576, 0.4982], ["Sn", "4e", 0, 0.6527, 0.25]], "relaxed_in": "r²SCAN", "starting_structure": "a calculated one from the Alexandria database"}, "values": {"sites": {"Ca": {"Vzz_1e21_V_per_m2": 1.45, "asymmetry": 0.64, "isotope": "43Ca", "quadrupole_coupling_size_MHz": 1.43, "highest_NQR_line_MHz": 0.293}, "Cu": {"Vzz_1e21_V_per_m2": 7.65, "asymmetry": 0.05, "Vzz_axis": "at 90° to its shortest bond (to Cu)", "isotope": "63Cu", "quadrupole_coupling_size_MHz": 40.7, "highest_NQR_line_MHz": 20.4}, "Sn": {"Vzz_1e21_V_per_m2": -1.08, "asymmetry": 0.28}}}, "ground_state": {"method": "r²SCAN", "program": "dft", "energy_above_hull_meV_per_atom": 69, "magnetic_order": "none"}, "notes_on_the_results": {"notes": ["Among the atoms of Cu, Vzz lies along 2 different directions.", "By Löwdin's projections, Cu's d orbitals hold 9.78 electrons, and dxy + dx²−y² − (dxz + dyz)/2 − dz² is 0.00, with z along the axis of Vzz. These counts move charge from anions to cations, so they compare only between sites with like neighbours, and to about 0.03 electron. A positive imbalance makes Vzz more positive, but uneven p orbitals, which aren't counted, often outweigh it.", "At Ca and Sn, a coarser mesh of k-points may change the gradient by up to a quarter, or by 0.04 × 10²¹ V/m² where it is small."]}, "run_times": {"this_property": ["r²SCAN single point with electric field gradients, 2 runs (10 atoms): 23 s (1,008 k-points) and 45 s (1,920 k-points) on 16 vCPUs (AMD EPYC).", "r²SCAN single point (10 atoms, 405 k-points): 16 s on 16 vCPUs (AMD EPYC).", "Together these used 22 vCPU-minutes."]}}